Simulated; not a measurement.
{"formula": "SrCa3Hf4O12", "space_group": "Pm", "property": "point defect", "of": {"defect": "Nb on Hf's site", "site": ["Hf", "2c", 0.4884, 0.2531, 0.9591]}, "method": {"name": "r²SCAN supercell at one k-point, searched from several starting structures in PBEsol, relaxed in VASP, given its energies by single points in our DFT code, corrected for its size, and set against HSE06's band edges", "program": "VASP 6.6.1 for the supercells' structures, with our DFT code for their energies, our DFT code for the band edges and the permittivity, and pydefect 0.10.1 for the correction", "known_error": "Twenty donors' levels were 0.15 eV from measured ones on average, but the seven deeper than 0.1 eV were 0.4 off and the worst 1.4; formation energies were 0.5 eV off for Schottky and Frenkel pairs, nearly all in halides, and a like calculation of neutral oxygen vacancies was 0.8 eV off. All those tests but the oxygen vacancies' had VASP's energies for the supercells, and not our DFT code's. The cells weren't relaxed again in our DFT code, which would usually change the energies only slightly. A capture's relaxation and emission peak are more sensitive to that."}, "notes": ["Each charge's spin was chosen at a k-point that splits degenerate levels, and in PBEsol unless another came close there, so a higher one may be the true one. Only the nearest neighbours are listed, so longer bonds may be left out. HSE06 often makes so wide a gap too narrow, by a few tenths of an eV or, in the widest, by over 2 eV, so levels may lie further from one edge or both than is given, and one just inside the true gap may be missed. The edges' error also passes into the formation energies of charged states, and of those with a shallow or localised carrier.", "The remaining notes are on the crystal's structure and ground state.", "The gap in r²SCAN is typically 20 to 30% too narrow, by our tests."], "caution": "Some of these results are doubtful; see the notes after them.", "structure": {"cell": {"a": 5.61, "b": 8.022, "c": 5.752, "beta": 89.91}, "sites": [["Sr", "1a", -0.0015, 0, -0.0039], ["Ca", "1a", 0.4754, 0, 0.5063], ["Ca", "1b", 0.4986, 0.5, 0.415], ["Ca", "1b", 0.9782, 0.5, 0.9064], ["Hf", "2c", 0.4884, 0.2531, 0.9591], ["Hf", "2c", 0.9896, 0.2522, 0.4565], ["O", "1a", 0.5664, 0, 0.9201], ["O", "1a", 0.8894, 0, 0.4405], ["O", "1b", 0.0891, 0.5, 0.4894], ["O", "1b", 0.3858, 0.5, 1.0015], ["O", "2c", 0.1965, 0.2093, 0.7491], ["O", "2c", 0.2914, 0.1982, 0.2582], ["O", "2c", 0.6947, 0.3063, 0.6648], ["O", "2c", 0.7904, 0.3024, 0.1591]], "relaxed_in": "r²SCAN", "starting_structure": "a calculated one from the Materials Project"}, "values": {"host_band_gap_eV": 6.07, "stable_charges": [1, 0, -1, -2], "further_charges_may_be_stable": true, "transition_levels": [{"charges": "+1/0", "above_valence_band_eV": 4.55, "below_conduction_band_eV": 1.52}, {"charges": "0/-1", "above_valence_band_eV": 4.97, "below_conduction_band_eV": 1.1}, {"charges": "-1/-2", "above_valence_band_eV": 5.52, "below_conduction_band_eV": 0.55}], "formation_energy_with_fermi_level_at_valence_band_top_eV": {"+1": -3.87, "0": 0.68, "-1": 5.65, "-2": 11.17, "-3": 18.17}, "formation_energy_with_fermi_level_in_mid_gap_eV": -0.84, "growth_for_these_energies": {"favours_the_defect": "most", "chemical_potentials_from_elements_at_0_K_eV": {"Nb": -0.85, "Hf": -3.5}, "in_equilibrium_with": ["the phases into which the crystal would decompose, in its place", "solid CaHfO₃ from the Materials Project", "solid SrHfO₃ from the Materials Project", "solid CaNb₂O₄ from the Materials Project", "solid Ca₄Nb₂O₉ from the Materials Project", "solid Sr₅Nb₄O₁₅ from the Materials Project"]}, "unpaired_electrons": {"+1": 0, "0": 1, "-1": 2, "-2": 3}, "capture_of_a_carrier": {"charge_before": 0, "captures": "hole", "zero_phonon_line_eV": 4.55, "relaxation_energy_eV": 1.04, "mean_phonon_energy_meV": 82, "huang_rhys_factor": 12.6, "classical_barrier_to_nonradiative_capture_eV": 2.98, "emission_peak_if_radiative_eV": 3.51, "emission_width_at_300_K_eV": 0.72}}, "ground_state": {"method": "r²SCAN", "program": "our DFT code", "energy_above_hull_meV_per_atom": 8, "magnetic_order": "none"}, "notes_on_the_results": {"notes": ["Charges from +1 to −3 were calculated, in a supercell of 80 atoms whose images lie 11.2 Å apart. There, at one mean-value k-point, away from Γ, VASP relaxed 22 defect structures with PBEsol, and then, with r²SCAN, the best at each charge that the defect held. A relaxation stops, often at its first step in the second functional, once it is predicted to gain under 4 meV more in the first or 8 meV in the second, and that gain is counted. One that runs out of steps may have up to 50 meV left. The size correction (after Kumagai and Oba) uses a static permittivity of 24 to 37 by axis. Of two sites it is on the one that is lowest at a charge of +1, by 0.00 eV in PBEsol. Its other charges were started only there, and on another site its levels may differ.", "Aligned by the mean electrostatic potential, HSE06's valence-band top lies 0.73 eV below r²SCAN's, and its conduction-band bottom 0.32 eV above r²SCAN's, whose gap is 5.02 eV with the supercell's settings. These values leave out spin–orbit coupling, which narrows the ground state's gap by 0.08 eV. Unless it is said below, a deep level stays put while those edges move, so its depth changes by that edge's shift.", "The formation energies and levels are from single points in our DFT code with r²SCAN, at the same k-point, on the structures that VASP relaxed: the perfect cell's and the defect's at charges of +1, 0, −1, −2 and −3. The elements' energies are our DFT code's too, as the chemical potentials are. The structures, the spins, the orbitals that decide which states count and the relaxation that follows a capture are VASP's. So are r²SCAN's own gap and band edges above, and the energy by which the perfect crystal traps a carrier, which therefore compares only roughly with the energies here.", "At a charge of +1, it has 6 O at 2.00 to 2.03 Å, where Hf had 6 O at 2.07 to 2.09 Å. At a charge of 0, with one unpaired electron and 83% of the atoms' spin on one Nb, it has 6 O at 2.04 to 2.12 Å, where Hf had 6 O at 2.07 to 2.09 Å. At a charge of −1, with two unpaired electrons and 85% of the atoms' spin on one Nb, it has 6 O at 2.13 to 2.17 Å, where Hf had 6 O at 2.07 to 2.09 Å. At a charge of −2, with three unpaired electrons and 83% of the atoms' spin on one Nb, it has 6 O at 2.18 to 2.21 Å, where Hf had 6 O at 2.07 to 2.09 Å.", "These energies put the crystal 8 meV per atom above its competing phases of other formulas, which is within the functional's error, so it is taken as level with them, which narrows the chemical potentials' range or fixes them.", "At a charge of 0 the defect can capture a hole from the valence-band top, which frees 4.55 eV. The atoms then move, by 1.3 amu^½ Å in mass-weighted distance, and give 1.04 eV to phonons, so the emission peaks at 3.51 eV. Of that relaxation, 0.40 eV is the correction for the cell's size, mostly for the ions' polarisation beyond it. The motion and its forces are only those within the cell. By the forces that set off that motion, the phonons' mean energy is 82 meV, and so the Huang–Rhys factor is 13. That makes the band 0.69 eV wide at half its height in the cold, and 0.72 eV at 300 K. The two states' parabolas cross 3.0 eV up, which is the classical barrier to capture without light. Any error in HSE06's gap passes into these energies. Stiff modes rule the phonons' mean energy, so the Huang–Rhys factor is a lower bound. This isn't the light of a transition within Nb's own d or f shells, which wasn't calculated. The hole is taken from its band's edge, though by this method it first traps itself in this crystal, by 0.72 eV, which would lower the zero-phonon line by as much. In our tests in GaN, this method's emission peaks were 0.15 to 0.9 eV too low.", "Where Nb has a partly filled d or f shell, its levels are less sure, since r²SCAN misplaces such a shell. At a charge of −3 a state with two unpaired electrons lay lowest in PBEsol, but had some of its charge in a band. So the one that was kept, with no unpaired electrons, may be an excited state, and that charge more stable than it seems.", "O₂ is taken as no richer than at 1000 K and 1 bar, and all else is at 0 K. With the Fermi level less than 3.87 eV above the valence-band top, or less than 0.48 eV below the conduction-band bottom, its energy is below zero, so it would form until it had pushed the Fermi level back."]}, "run_times": {"this_property": ["Our DFT code, r²SCAN single point (20 atoms, 36 k-points): 23 s on 4 vCPUs (Intel Xeon).", "Our DFT code, HSE06 single point with band energies (20 atoms, 24 k-points, bands at 1 k-point): 90 s on 16 vCPUs (Intel Xeon).", "Our DFT code, r²SCAN single point with band energies (20 atoms, 84 k-points, bands at 4 k-points): 39 s on 4 vCPUs (Intel Xeon).", "Our DFT code, r²SCAN DFPT Γ-point phonons, permittivity and Born charges with their ground state (20 atoms, 36 k-points, further k-points of its own for the field's response): 93 s on 16 vCPUs (AMD EPYC).", "pydefect, finite-size charge corrections, 27 runs: 1 to 3 s each on 4 vCPUs (AMD EPYC), summing to 57 s.", "Our DFT code, r²SCAN single point, 6 runs (80 atoms, 1 k-point): from 61 s (charged cell) to 3.0 min on 4 vCPUs (Intel Xeon), summing to 12 min.", "Its runs, timed or not, include those on the perfect crystal, and any on an element, but not those behind its hull of competing phases."]}}